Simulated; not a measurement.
{"material": "amorphous Sn₇₃Al₁₅Ga₁₂ oxide", "family": "amorphous oxide semiconductors", "design": {"base": "Sn", "second": "Ga", "second_percent": 12, "third": "Al", "third_percent": 15, "fourth": null, "fourth_percent": 0}, "nominal_atomic_percent": {"Al": 5.24, "Ga": 4.19, "O": 65.1, "Sn": 25.48}, "method": "One cell of this glass, which learned potentials quenched from the melt and DFT then relaxed. One cell's values scatter about the glass's. Springs kept the hot anions from pairing. So fast a quench leaves more disorder than a real glass has, and the composition may really crystallise or unmix. VASP then calculated the cells in r²SCAN+rVV10 at one k-point, without spin. A cell counts as relaxed if no force is over 0.15 eV/Å. A learned potential proposes how the ions follow a strain or a field, and directions in which it slides are pinned. That can leave one cell's modulus a fifth too high. The moduli are Voigt's averages, an upper bound. Neighbours are counted within 1.32 times the cation's usual distance to its three nearest anions, and their means are over the cations. The mean bond length averages each kind of bond's median. The formation energy is from the elements' crystals and molecules, whose runs had their own cutoff and k-meshes, with no correction. The electrons' responses are plain r²SCAN's. ε∞ is from our DFT code, by perturbation theory on a 3×3×3 mesh, with the cells as VASP had relaxed them. The ions' part of κ is VASP's, with Born charges from a finite field at one k-point. The spectrum is VASP's, of independent electrons on a 3×3×3 mesh, with the empty bands raised by HSE06's shift. Tauc's line is fitted where α is 30,000 to 200,000 per cm, and no gap is given where it ends well below the cells' lowest transitions. The index is at 633 nm, from our DFT code's ε∞, with that spectrum's dispersion.", "check_against_measurements": {"summary": "Against measurements on dense films and bulk glasses of oxides and oxynitrides, this method's mean error, and its root-mean-square error in a change, were: density 1% low and 5% (45 cases); Young's modulus 18% low and 21% (29 cases); index 1% high and 3% (34 cases); dielectric constant κ 3% low and 37% (76 cases); Tauc gap 13% low and 23% (31 cases, and 1 with no value). Over amorphous materials of all sorts, they were 1% high and 2% for 50 bond lengths, and 1% high and 13% for 53 coordination numbers. No formation energy or thermal conductivity was compared. Those cases had ε∞ from VASP's finite field at one k-point, so the index and κ with our DFT code's ε∞ haven't been compared with measurements.", "properties": {"density": {"bar": "met", "least_change_taken_as_resolved": "12%"}, "Young's modulus": {"bar": "missed, with an error in a change of 21% (23% among films), against a bar of 11% and 64% for predicting no change", "least_change_taken_as_resolved": "26%"}, "refractive index": {"bar": "missed, with an error in a change of 4.1% among films, against a bar of 3.5% and 19% for predicting no change", "least_change_taken_as_resolved": "7%"}, "dielectric constant κ": {"bar": "missed, with an error in a change of 37% (45% among films), against a bar of 15% and 90% for predicting no change", "least_change_taken_as_resolved": "57%"}, "mean bond length": {"bar": "missed, with an error in a change of 2.7% among films, against a bar of 2% and 22% for predicting no change", "least_change_taken_as_resolved": "4%"}, "mean coordination number": {"bar": "missed, with an error in a change of 13% (15% among films), against a bar of 10% and 69% for predicting no change", "least_change_taken_as_resolved": "17%"}}}, "atoms_in_the_cell": {"Al": 6, "Ga": 4, "O": 67, "Sn": 26}, "density_g_per_cm3": 6.1, "mean_coordination": 5.667, "mean_bond_length_angstrom": 2.023, "formation_energy_ev_per_atom": -1.973, "static_dielectric_constant": 14.561, "refractive_index": 2.052, "electronic_dielectric_constant": 4.039, "hse06_gap_between_levels_at_gamma_ev": 2.481, "failures": ["It gave no elastic constants. They came out unstable, which this method's noise can cause."], "structure_from_the_learned_potential": {"cubic_cell_side_angstrom": 10.768, "positions_angstrom": {"Al": [[2.586, 10.497, 7.826], [10.474, 3.89, 2.471], [4.622, 9.21, 10.484], [0.181, 2.608, 0.194], [8.529, 10.052, 5.817], [5.785, 4.1, 4.587]], "Ga": [[5.914, 8.056, 2.454], [2.457, 4.301, 3.958], [7.758, 9.006, 8.731], [8.329, 3.86, 5.687]], "O": [[5.124, 9.246, 3.946], [3.596, 1.124, 8.612], [4.72, 4.86, 0.294], [0.548, 4.664, 3.728], [7.662, 1.543, 8.472], [2.449, 4.986, 9.85], [9.036, 9.919, 7.55], [9.354, 7.92, 9.256], [4.131, 3.851, 4.935], [9.525, 2.508, 4.848], [8.732, 3.716, 2.705], [10.036, 10.603, 5.175], [1.253, 9.126, 6.424], [0.374, 2.302, 2.0], [1.623, 6.778, 1.402], [10.657, 7.492, 4.178], [6.109, 8.322, 9.499], [1.286, 2.725, 9.527], [3.624, 9.342, 8.977], [5.994, 4.367, 2.853], [9.342, 6.372, 1.71], [7.287, 6.805, 3.424], [6.566, 6.724, 1.066], [6.305, 9.936, 7.466], [10.51, 9.317, 2.576], [8.864, 0.714, 2.077], [10.375, 1.816, 7.36], [2.291, 10.558, 1.399], [4.476, 6.893, 3.013], [1.259, 0.411, 3.832], [4.941, 9.486, 1.486], [1.007, 4.817, 6.963], [3.907, 9.799, 6.474], [10.243, 5.245, 9.293], [5.542, 2.877, 9.229], [0.838, 10.279, 8.695], [3.34, 3.772, 7.678], [9.507, 2.734, 9.762], [10.232, 6.994, 6.893], [2.542, 8.811, 3.803], [6.357, 1.491, 2.136], [7.5, 7.416, 7.409], [8.761, 4.135, 7.519], [2.065, 0.964, 6.589], [0.124, 4.323, 0.806], [10.688, 0.819, 0.014], [4.692, 6.318, 8.359], [5.451, 7.558, 5.805], [7.135, 3.682, 0.58], [5.697, 0.023, 10.318], [1.818, 2.912, 5.049], [7.362, 0.287, 4.937], [7.367, 5.399, 9.351], [1.407, 7.17, 9.022], [4.131, 7.456, 0.113], [9.038, 5.498, 5.172], [5.254, 1.585, 6.562], [3.225, 4.275, 2.314], [3.07, 7.323, 6.784], [8.346, 10.267, 10.102], [6.621, 5.047, 5.792], [2.318, 6.016, 4.756], [6.99, 2.846, 4.825], [3.788, 2.198, 0.557], [8.339, 8.544, 4.925], [4.155, 0.966, 4.182], [7.501, 9.071, 2.082]], "Sn": [[2.705, 5.769, 7.983], [5.248, 3.176, 1.394], [3.346, 2.975, 9.56], [7.215, 10.734, 0.984], [7.349, 6.869, 5.466], [5.417, 10.668, 5.387], [7.534, 3.367, 9.366], [5.699, 6.351, 10.078], [3.467, 6.073, 1.447], [3.585, 10.331, 2.848], [0.719, 9.289, 4.51], [0.432, 1.487, 5.437], [9.052, 7.968, 2.91], [7.654, 5.251, 1.919], [0.762, 5.987, 10.629], [5.673, 0.945, 8.497], [9.718, 0.616, 8.981], [3.441, 2.38, 6.142], [4.785, 8.297, 7.631], [0.271, 5.903, 5.303], [10.738, 3.587, 8.209], [8.027, 1.815, 3.495], [8.866, 6.218, 8.231], [0.404, 0.295, 1.89], [3.682, 7.523, 4.812], [0.223, 8.498, 8.023]]}}, "structure_relaxed_by_dft": {"cubic_cell_side_angstrom": 10.778, "positions_angstrom": {"Al": [[2.597, 10.508, 7.846], [10.487, 3.892, 2.469], [4.627, 9.214, 10.491], [0.179, 2.616, 0.189], [8.535, 10.061, 5.821], [5.787, 4.104, 4.599]], "Ga": [[5.913, 8.063, 2.459], [2.459, 4.303, 3.968], [7.763, 9.017, 8.735], [8.34, 3.85, 5.696]], "O": [[5.133, 9.258, 3.947], [3.603, 1.134, 8.62], [4.722, 4.857, 0.285], [0.548, 4.666, 3.73], [7.67, 1.549, 8.486], [2.446, 5.001, 9.874], [9.05, 9.935, 7.554], [9.363, 7.927, 9.259], [4.132, 3.849, 4.945], [9.536, 2.498, 4.859], [8.745, 3.722, 2.713], [10.045, 10.608, 5.179], [1.245, 9.109, 6.405], [0.371, 2.304, 1.993], [1.624, 6.785, 1.412], [10.662, 7.497, 4.17], [6.114, 8.325, 9.514], [1.293, 2.737, 9.536], [3.641, 9.354, 8.978], [6.003, 4.375, 2.865], [9.345, 6.394, 1.701], [7.289, 6.809, 3.428], [6.563, 6.722, 1.07], [6.319, 9.94, 7.476], [10.51, 9.324, 2.564], [8.878, 0.716, 2.079], [10.399, 1.816, 7.374], [2.281, 10.556, 1.4], [4.465, 6.897, 3.02], [1.252, 0.418, 3.829], [4.933, 9.495, 1.48], [1.006, 4.83, 6.974], [3.918, 9.807, 6.476], [10.252, 5.252, 9.304], [5.548, 2.89, 9.232], [0.85, 10.281, 8.686], [3.338, 3.782, 7.693], [9.517, 2.738, 9.772], [10.233, 6.992, 6.896], [2.55, 8.833, 3.809], [6.367, 1.494, 2.14], [7.498, 7.413, 7.42], [8.769, 4.137, 7.533], [2.077, 0.952, 6.595], [0.128, 4.331, 0.807], [10.714, 0.819, 0.003], [4.694, 6.322, 8.371], [5.456, 7.559, 5.807], [7.142, 3.677, 0.584], [5.711, 0.018, 10.323], [1.801, 2.923, 5.08], [7.366, 0.283, 4.936], [7.379, 5.402, 9.367], [1.403, 7.179, 9.03], [4.137, 7.461, 0.114], [9.043, 5.499, 5.175], [5.256, 1.587, 6.568], [3.24, 4.276, 2.318], [3.074, 7.339, 6.8], [8.359, 10.284, 10.109], [6.621, 5.051, 5.805], [2.321, 6.026, 4.773], [6.99, 2.844, 4.827], [3.797, 2.191, 0.567], [8.346, 8.548, 4.938], [4.158, 0.978, 4.173], [7.505, 9.083, 2.072]], "Sn": [[2.707, 5.78, 7.997], [5.246, 3.19, 1.408], [3.354, 2.98, 9.579], [7.229, 10.754, 0.981], [7.355, 6.869, 5.471], [5.418, 10.687, 5.384], [7.545, 3.368, 9.383], [5.708, 6.352, 10.084], [3.468, 6.076, 1.441], [3.59, 10.349, 2.839], [0.715, 9.297, 4.497], [0.437, 1.477, 5.449], [9.05, 7.979, 2.917], [7.664, 5.256, 1.923], [0.753, 6.003, 10.644], [5.685, 0.95, 8.504], [9.74, 0.613, 8.984], [3.438, 2.389, 6.163], [4.807, 8.3, 7.635], [0.268, 5.91, 5.302], [10.753, 3.596, 8.215], [8.039, 1.815, 3.5], [8.873, 6.22, 8.24], [0.396, 0.296, 1.887], [3.679, 7.54, 4.822], [0.224, 8.501, 8.015]]}}, "run_times": ["r²SCAN response to a field in our DFT code, 4 runs (98 to 103 atoms): 26 to 32 s each on one H100."]}